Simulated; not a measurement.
{"formula": "SrLaPt8B2", "space_group": "P6/mmm", "property": "plasma frequency and Fermi velocity", "method": {"name": "r²SCAN", "program": "The DFT code and BoltzTraP2 26.3.1", "known_error": "In our tests on 28 metals, its plasma frequencies missed the measured ones by 13% in the median and were mostly too high, most of all in the magnets Fe and FeSn, at 1.7 and 2.6 times the measured."}, "notes": ["BoltzTraP2 interpolated the bands from 231 irreducible k-points. The sums over the Fermi surface are at 300 K, without spin–orbit coupling. The plasma frequency is Drude's, unscreened. All electrons are taken to have one mean free path λ, which isn't calculated. Correlations that make electrons heavier are left out."], "values": {"plasma_frequency_eV": 3.75, "rms_fermi_velocity_1e5_m_per_s": 5.57, "resistivity_times_mean_free_path_1e-16_ohm_m2": 21.8, "lowest_plasma_frequency_eV": 2.85, "highest_plasma_frequency_eV": 5.1, "resistivity_times_mean_free_path_along_best_axis_1e-16_ohm_m2": 13.0, "resistivity_times_mean_free_path_along_worst_axis_1e-16_ohm_m2": 32.9}, "structure": {"cell": {"a": 5.512, "c": 7.594}, "sites": [["Sr", "1a", 0, 0, 0], ["La", "1b", 0, 0, 0.5], ["Pt", "2d", "1/3", "2/3", 0.5], ["Pt", "6i", 0.5, 0, 0.1987], ["B", "2c", "1/3", "2/3", 0]], "relaxed_in": "r²SCAN", "starting_structure": "a calculated one, made by putting other elements into a structure from the Materials Project or the Crystallography Open Database and relaxing it with the learned potential PET-OMat"}, "ground_state": {"method": "r²SCAN", "program": "dft", "energy_above_hull_meV_per_atom": 0, "magnetic_order": "none"}, "notes_on_the_results": {"notes": ["The plasma frequency is 2.85 eV in the ab plane and 5.10 along c, with a root mean square of 3.75. On their own k-mesh, these sums have 0.29 states per eV and atom at the Fermi level.", "The resistivity times λ is 32.9 × 10⁻¹⁶ Ω m² in the ab plane and 13.0 along c, with a harmonic mean of 21.8."]}, "run_times": {"this_property": ["r²SCAN single point with band energies (12 atoms, 294 k-points, bands at 48 k-points): 19 s on 4 vCPUs (AMD EPYC).", "r²SCAN single point with band energies, 4 runs (12 atoms, 294 k-points): from 11 s (bands at 95 k-points) to 25 s (bands at 320 k-points) on 16 vCPUs (AMD EPYC), summing to 72 s.", "BoltzTraP2, band interpolation and Boltzmann transport, 3 runs (12 atoms, 8 bands): from 5 s (48 irreducible k-points) to 9 s (231 irreducible k-points) on 4 vCPUs (AMD EPYC), summing to 20 s.", "Together these used 22 vCPU-minutes."]}}